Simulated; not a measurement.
{"step": "Si2Cl6* → SiCl2SiCl3* + Cl*", "covered_by": "acac*, 3 in the cell, or 1.9 a nm²", "abbreviations": {"acac": "acetylacetonate, C5H7O2"}, "face": "NiSi(111)", "about": "Part of a network of reactions for the thermal atomic layer deposition of NiSi on itself. The slab was cut from the crystal at rev-vdW-DF2's lattice (a = 5.156, b = 3.364, c = 5.600 Å), and is 8.2 Å thick, with its lowest 57% of atoms held and Ni and Si outermost. In rev-vdW-DF2 it had the lowest surface energy, by only 1 to 3%, of 39 endings of 9 low-index faces that aren't polar, each in its smallest cell, at chemical potentials midway between those of the film's equilibria with its two neighbouring solids. In rev-vdW-DF2's tests of this slab with Cl, CO and an adatom, a finer k-mesh than the energies' moved an energy of adsorption by up to 0.01 eV (0.8%), a wider cell (where the site was the same) by 0.009 eV (0.7%), and more held layers by 0.03 eV (2.3%), where the percentages are of those energies' mean size.", "method": "Plane-wave PAW DFT in our DFT code. rev-vdW-DF2 made the structures and vibrations, from starts that learned potentials proposed, and r²SCAN+rVV10, optB88-vdW and RPBE are single points on those structures. optB88-vdW is close kin to rev-vdW-DF2, so their agreement shows little. RPBE has no dispersion, so it binds large fragments too weakly, to the slab and to each other. A star marks what is adsorbed. Energies are electronic, with no zero-point energy unless they say so. PET-MAD ran with D3 dispersion. The slab is Ni56Si64, with its lowest 68 atoms held, in a cell of 1.54 nm² by 30 Å, with a dipole correction. Its k-mesh is 2×2 shifted for structures and 3×3 shifted for energies, which are extrapolated from a Gaussian smearing of 0.2 eV. Each energy had a search for lower electronic states. rev-vdW-DF2's also tested for a magnet, and the other methods have spin only where it found one. In a bond or a structure the slab's atoms are marked (s) and the layer's (l), and z is from the slab's highest atom under the layer alone. Atoms count as bonded within 1.22 times the sum of their covalent radii plus 0.1 Å, and hollows of different stacking aren't told apart. Wavenumbers are with the slab held still, so by the reduced mass the stretch of a bond to one of its atoms is too low, by up to about half where that atom is much the lighter. The layer is held still too, so the stretch of a heavy atom's bond to one of its light atoms can be several times too low. The layer's copies are spectators, and whatever the equation names is added to them. Every structure has that same count, which stay whole on the slab but are arranged anew, and its energy is taken against the layer alone, as its own search arranged it, which needn't be the lowest way. What is added can squeeze the spectators into the rest of a small cell, which can cost more than on a wide face at this coverage. Only a metal atom that is added, bare or in a complex, may bond to spectators, and not if one of its ligands is their like. Any other bond to one counts as another species, and so as another step. Whether such a layer would form, or last at a process's temperature, isn't tested here. Each reactant and product is at its lowest found, in a cell of its own with the whole layer. But Si2Cl6* was sought by landing the free molecule, so a lower form may lie behind a barrier. A path may pass through such a form, and the values still count from the given one.", "the_layer_alone_in_rev-vdW-DF2": {"copies_by_their_bonds": {"C to 1 Ni; C to 1 Si; O to 1 Si (×2)": 2, "C to 1 Si (×2); O to 1 Ni; O to 1 Si": 1}}, "search": "The learned potential PET-MAD began 18 scans and 40 guesses with the bonds half made, tried tops in 64 further arrangements of the spectators, and refined the lowest. DFT tried 2 of its lowest paths, and a lower one may exist. Moves between sites, of the spectators too, are taken to be faster than the step.", "known_errors": ["Against 15 barriers of small molecules on Ru, Rh, Ir and NiAl, derived from measurements (three are those of functionals that match molecular beams, one of them RPBE), the mean absolute error was 0.41 eV (46% of the mean size) in rev-vdW-DF2, 0.50 (55%) in r²SCAN+rVV10, 0.35 (39%) in optB88-vdW and 0.16 (18%) in RPBE. On average rev-vdW-DF2 put the 7 from the gas 0.56 eV (77%) too low, the 5 splittings on the surface 0.29 eV (31%) too low and the 3 recombinations 0.28 eV (22%) too high. In rev-vdW-DF2, 29 differences between them of over 0.2 eV (0.87 on average) were 58% off, and 86% had the right sign. So rev-vdW-DF2 missed our pass mark (0.2 eV and 25%, with differences under 50% off and 85% right in sign). RPBE met it. Trends between faces are barely tested. No measured case had a halogen, a precursor or a large ligand, or was on Mo or a silicide.", "That check is of clean faces. Among spectators only two values were checked, water's binding among O on Ru and CO's barrier to burning among O on Rh (with 0.44 of a layer, against the measured 0.5), and the mean absolute error was 0.18 eV (20% of the mean size) in rev-vdW-DF2, 0.33 (37%) in r²SCAN+rVV10, 0.18 (21%) in optB88-vdW and 0.27 (30%) in RPBE. These are too few for a pass.", "A lower arrangement may exist. A fragment that is no step's reactant has seldom had such a start.", "Of 161 random states and tops on covered faces, a search twice as long from another seed found one lower by over 0.1 eV for 29 (18%), by 1.12 eV at most, and only a higher one for 25. It found one for 1 of the 2 that had none.", "In 14 random cases with no spin in the narrower cells, VASP's r²SCAN+rVV10 gave the saddles' heights over their two ends within 0.008 eV of this program's on average (1.0% of their mean size), and 0.04 eV at worst."], "outcome": "The top is a saddle that was converged on DFT's forces, with a negative curvature along its mode. DFT relaxations from its two sides gave the structures before and after it. Those could stop at 0.05 eV/Å, so either may be a shelf and no true minimum.", "top_above_the_reactants_eV": {"covered": {"rev-vdW-DF2": 0.84, "r²SCAN+rVV10": 0.91, "optB88-vdW": 0.86, "RPBE": 1.39, "range": "0.55 eV, 55% of their mean size (0.07 eV without RPBE)"}, "clean": {"rev-vdW-DF2": 0.41, "r²SCAN+rVV10": 0.53, "optB88-vdW": 0.45, "RPBE": 0.88}}, "top_above_the_free_molecule_eV": {"covered": {"rev-vdW-DF2": 0.21, "r²SCAN+rVV10": 0.23, "optB88-vdW": -0.01, "RPBE": 1.82, "range": "1.83 eV, 322% of their mean size (0.24 eV without RPBE)", "signs": "too near zero to tell"}, "clean": {"rev-vdW-DF2": -0.13, "r²SCAN+rVV10": -0.05, "optB88-vdW": -0.26, "RPBE": 1.27}}, "rise_of_the_top_from_the_clean_face_eV": {"rev-vdW-DF2": 0.34, "r²SCAN+rVV10": 0.28, "optB88-vdW": 0.25, "RPBE": 0.55, "range": "0.30 eV, 85% of their mean size (0.09 eV without RPBE)", "signs": "agree"}, "rates": {"about": "By transition-state theory, at kT/h over the highest in free energy of the top and the two sides, with no tunnelling, diffusion or count of equivalent paths. Where two fragments meet, a constant is per site, and is to be multiplied by both coverages. The adsorbate's atoms vibrate harmonically on a rigid slab, with imaginary modes and those under 50 cm⁻¹ raised to that, which understates the entropy of what is loosely bound. They leave out the layer's own vibrations and the entropy of its arrangements. The products apart have no energy here, so no rise to them is counted.", "°C": [200, 300, 400], "forward": {"rev-vdW-DF2_zero_point_change_to_the_top_eV": -0.02, "rev-vdW-DF2_prefactor_over_the_top_at_300_°C_per_s": "6.2e+11", "log10_rate_constant_per_s": {"rev-vdW-DF2": [3.0, 4.6, 5.7], "r²SCAN+rVV10": [2.3, 4.0, 5.2], "optB88-vdW": [2.8, 4.4, 5.5], "RPBE": [-2.8, -0.3, 1.5], "range": [5.8, 4.9, 4.2], "range_without_RPBE": [0.7, 0.6, 0.5]}}, "from_the_gas": {"about": "Of an ideal gas that is trapped at every collision, and then either leaves or takes this step, on 15 sites a nm². It assumes a free way to where the path begins, which may be a ready hole in the layer, so the real chance may be orders of magnitude lower.", "collisions_per_site_and_s_at_10_Pa": [4900.0, 4500.0, 4100.0], "log10_chance_per_collision_if_the_way_in_is_free": {"rev-vdW-DF2": [-7.9, -7.4, -6.9], "r²SCAN+rVV10": [-8.2, -7.6, -7.1], "optB88-vdW": [-5.6, -5.4, -5.2], "RPBE": [-25.1, -21.5, -18.9], "range": [19.5, 16.1, 13.7], "range_without_RPBE": [2.6, 2.2, 1.9]}}}, "in_rev-vdW-DF2": {"apart": {"Si2Cl6*": "it lies clear of the slab", "Cl*": "Cl to 1 Si"}, "along_the_path": {"before": {"eV_against_the_top_on_the_structures_mesh": -0.8, "parting_Si5–Cl6_Å": 2.04, "bonded": "it lies clear of the slab"}, "top": {"eV_against_the_top_on_the_structures_mesh": 0.0, "parting_Si5–Cl6_Å": 2.12, "bonded": "no bond to the slab"}, "after": {"eV_against_the_top_on_the_structures_mesh": -0.99, "parting_Si5–Cl6_Å": 3.22, "bonded": "Si to 1 Si; Cl to 1 Si"}}, "at_the_top": {"bonds_to_the_slab_Å": "none, and the nearest contact is 2.98 Å", "own_bonds_Å": {"Cl1–Si2": 2.08, "Si2–Cl3": 2.07, "Si2–Cl4": 2.07, "Si2–Si5": 2.36, "Si5–Cl6": 2.12, "Si5–Cl7": 2.12, "Si5–Cl8": 2.07}, "bader_charge_e": -0.36, "bader_charges_e": {"Cl1": -0.74, "Si2": 1.92, "Cl3": -0.73, "Cl4": -0.73, "Si5": 2.07, "Cl6": -0.72, "Cl7": -0.72, "Cl8": -0.71}, "work_function_eV": {"the_layer_alone": 3.85, "with_it": 4.78}, "wavenumbers_cm-1": "73i 14 18 27 53 75 81 96 102 118 125 137 148 151 169 198 202 299 340 492 526 540 544 550", "to_the_nearest_spectators_Å": ["Cl7–H(l) 2.61", "Cl8–O(l) 2.66", "Cl8–H(l) 2.73"], "structure_Å": "Cl1 0.00 0.00 5.86; Si2 1.91 -0.66 5.39; Cl3 3.23 0.67 6.26; Cl4 2.17 -2.50 6.30; Si5 2.23 -0.79 3.06; Cl6 0.56 -2.05 2.76; Cl7 4.26 -1.37 3.26; Cl8 1.68 1.16 2.64; H(l) 4.96 -3.60 2.09; O(l) 0.24 3.23 1.80; H(l) 4.40 1.33 2.86"}}, "notes": ["Some of the clean face's values are from a cell of another width.", "In RPBE the reactant lies above the free molecule at this structure, so barriers and rates from that state mean little there."], "run_times": ["a search for a fragment's layers with the learned potential PET-MAD (190 atoms): 1,984 s on 16 vCPUs (AMD EPYC).", "anneals by molecular dynamics, and relaxations with a learned potential, and not DFT (162 atoms): 159 s on one shared H100.", "relaxations with a learned potential, and not DFT (162 atoms): 2 s on one shared H100.", "rev-vdW-DF2 relaxation of a slab in our DFT code, 4 runs (162 atoms): 160 to 664 s each on 16 vCPUs (AMD EPYC).", "rev-vdW-DF2 single point on a slab in our DFT code, with a search for lower electronic states, 4 runs (162 to 170 atoms): 69 to 1,091 s each on 16 vCPUs (AMD EPYC, Intel Xeon).", "a search for a fragment's poses with the learned potential PET-MAD (128 atoms): 609 s on 16 vCPUs (AMD EPYC).", "a search for a step's saddles with the learned potential PET-MAD, 2 runs (128 to 170 atoms): 1,497 to 3,064 s each on 16 vCPUs (AMD EPYC, Intel Xeon).", "a search for a fragment's poses among spectators with the learned potential PET-MAD (170 atoms): 1,021 s on 16 vCPUs (AMD EPYC).", "rev-vdW-DF2 search for a saddle and its ends in our DFT code, with the learned potential PET-MAD choosing the steps (170 atoms): 3,198 s on 16 vCPUs (Intel Xeon).", "r²SCAN+rVV10 single point on a slab in our DFT code, with a search for lower electronic states, 2 runs (162 to 170 atoms): 275 to 757 s each on 16 vCPUs (AMD EPYC, Intel Xeon).", "optB88-vdW single point on a slab in our DFT code, with a search for lower electronic states, 2 runs (162 to 170 atoms): 189 to 233 s each on 16 vCPUs (Intel Xeon).", "RPBE single point on a slab in our DFT code, with a search for lower electronic states, 2 runs (162 to 170 atoms): 84 to 107 s each on 16 vCPUs (AMD EPYC).", "rev-vdW-DF2 force constants of an adsorbate by finite differences in our DFT code, 2 runs (170 atoms): 814 to 1,655 s each on 16 vCPUs (AMD EPYC, Intel Xeon)."]}